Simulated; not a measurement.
{"material": "amorphous Al₆₁B₃₉ oxide", "family": "silicate glasses and oxynitrides", "design": {"base": "Al", "second": "B", "second_percent": 39, "third": null, "third_percent": 0, "fourth": null, "fourth_percent": 0, "nitrogen": 0}, "nominal_atomic_percent": {"Al": 24.4, "B": 15.6, "O": 60.0}, "method": "One cell of this glass, which learned potentials quenched from the melt and DFT then relaxed. One cell's values scatter about the glass's. Springs kept the hot anions from pairing. So fast a quench leaves more disorder than a real glass has, and the composition may really crystallise or unmix. VASP then calculated the cells in r²SCAN+rVV10 at one k-point, without spin. A learned potential proposes how the ions follow a strain or a field, and directions in which it slides are pinned. That can leave one cell's modulus a fifth too high. The moduli are Voigt's averages, an upper bound. Neighbours are counted within 1.32 times the cation's usual distance to its three nearest anions, and their means are over the cations. The mean bond length averages each kind of bond's median. The formation energy is from the elements' crystals and molecules, with no correction. The electrons' responses are plain r²SCAN's. The spectrum is of independent electrons on a finer mesh, with the empty bands raised by HSE06's shift. Tauc's line is fitted where α is 30,000 to 200,000 per cm, and no gap is given where it ends well below the cells' lowest transitions. The index is at 633 nm, from ε∞ in a finite field, with that spectrum's dispersion.", "check_against_measurements": {"summary": "Against measurements on dense films and bulk glasses of oxides and oxynitrides, this method's mean error, and its root-mean-square error in a change, were: density 1% low and 5% (45 cases); Young's modulus 18% low and 21% (29 cases); index 1% high and 3% (34 cases); dielectric constant κ 3% low and 37% (76 cases); Tauc gap 13% low and 23% (31 cases, and 1 with no value). Over amorphous materials of all sorts, they were 1% high and 2% for 50 bond lengths, and 1% high and 13% for 53 coordination numbers. No formation energy or thermal conductivity was compared.", "properties": {"density": {"bar": "met", "least_change_taken_as_resolved": "12%"}, "Young's modulus": {"bar": "missed, with an error in a change of 21% (23% among films), against a bar of 11% and 64% for predicting no change", "least_change_taken_as_resolved": "26%"}, "refractive index": {"bar": "missed, with an error in a change of 4.1% among films, against a bar of 3.5% and 19% for predicting no change", "least_change_taken_as_resolved": "7%"}, "dielectric constant κ": {"bar": "missed, with an error in a change of 37% (45% among films), against a bar of 15% and 90% for predicting no change", "least_change_taken_as_resolved": "45%"}, "Tauc gap": {"bar": "missed, with an error in a change of 23%, against a bar of 9% and 39% for predicting no change", "least_change_taken_as_resolved": "26%"}, "mean bond length": {"bar": "missed, with an error in a change of 2.7% among films, against a bar of 2% and 22% for predicting no change", "least_change_taken_as_resolved": "4%"}, "mean coordination number": {"bar": "missed, with an error in a change of 13% (15% among films), against a bar of 10% and 69% for predicting no change", "least_change_taken_as_resolved": "17%"}}}, "atoms_in_the_cell": {"Al": 25, "B": 15, "O": 60}, "density_g_per_cm3": 2.771, "youngs_modulus_gpa": 116.496, "mean_coordination": 4.1, "mean_bond_length_angstrom": 1.694, "formation_energy_ev_per_atom": -2.944, "static_dielectric_constant": 6.641, "refractive_index": 1.616, "tauc_gap_ev": 6.307, "bulk_modulus_gpa": 81.191, "shear_modulus_gpa": 46.197, "electronic_dielectric_constant": 2.579, "hse06_gap_between_levels_at_gamma_ev": 5.956, "failures": [], "structure_from_the_learned_potential": {"cubic_cell_side_angstrom": 10.275, "positions_angstrom": {"Al": [[7.446, 7.678, 5.878], [2.732, 9.192, 9.559], [5.743, 3.341, 8.838], [4.035, 5.495, 5.433], [7.801, 1.646, 8.951], [9.256, 0.992, 1.709], [2.594, 2.09, 9.354], [1.601, 4.467, 6.924], [1.622, 0.103, 7.034], [5.381, 7.997, 0.659], [9.625, 5.543, 2.268], [7.153, 3.461, 1.456], [4.931, 0.83, 0.331], [3.688, 8.584, 5.219], [0.202, 7.407, 7.363], [4.209, 1.305, 4.967], [4.588, 5.248, 1.003], [6.58, 1.29, 3.227], [0.999, 7.197, 0.603], [7.869, 8.732, 2.818], [6.862, 2.9, 5.918], [9.051, 4.457, 5.394], [9.725, 2.312, 6.88], [4.056, 2.732, 2.064], [6.475, 6.547, 8.789]], "B": [[1.841, 4.702, 1.215], [9.55, 6.968, 4.738], [9.996, 2.311, 9.587], [2.391, 3.377, 4.418], [5.837, 9.401, 4.376], [3.696, 6.86, 3.0], [1.393, 7.433, 3.567], [4.759, 1.093, 7.669], [2.849, 6.931, 7.507], [3.471, 4.756, 8.762], [9.031, 9.753, 7.162], [6.05, 9.62, 8.749], [6.352, 5.204, 6.795], [9.212, 6.793, 9.793], [0.695, 3.053, 2.673]], "O": [[1.721, 8.71, 0.548], [2.672, 4.26, 5.459], [8.339, 7.684, 4.23], [5.664, 6.319, 0.096], [2.573, 8.167, 8.105], [4.6, 9.993, 4.228], [8.856, 0.76, 7.586], [0.095, 9.234, 7.117], [5.448, 3.912, 1.877], [8.213, 4.65, 1.984], [8.606, 2.635, 5.465], [9.124, 9.645, 2.157], [1.012, 6.735, 2.478], [9.561, 5.604, 4.114], [6.443, 6.645, 6.9], [5.903, 2.05, 4.671], [7.405, 4.656, 5.939], [3.995, 6.916, 1.69], [4.154, 1.668, 6.63], [1.555, 6.238, 7.143], [8.15, 6.487, 9.136], [5.774, 8.261, 5.079], [3.389, 1.833, 0.678], [0.632, 4.207, 1.805], [9.238, 6.796, 6.17], [9.189, 1.371, 10.253], [6.865, 2.839, 10.099], [2.702, 9.882, 5.765], [3.032, 4.274, 1.732], [6.369, 4.84, 8.201], [3.369, 2.514, 3.877], [4.567, 1.794, 8.898], [9.239, 2.882, 8.579], [0.561, 7.656, 4.601], [6.141, 8.322, 9.1], [6.986, 9.981, 3.915], [4.22, 5.908, 3.774], [4.324, 4.234, 9.712], [0.064, 7.264, 9.131], [1.157, 3.425, 3.92], [3.557, 7.056, 6.171], [2.802, 7.811, 3.665], [6.471, 8.393, 1.905], [0.988, 2.549, 9.858], [2.334, 0.424, 8.679], [2.608, 3.799, 8.234], [5.287, 10.085, 7.677], [9.51, 6.726, 0.887], [6.581, 0.328, 9.604], [4.312, 9.43, 0.155], [5.277, 1.305, 2.054], [1.032, 1.679, 6.648], [10.275, 4.097, 6.56], [7.965, 9.02, 6.849], [3.645, 6.006, 8.304], [1.794, 5.619, 0.254], [5.199, 4.538, 6.213], [6.652, 2.324, 7.586], [0.337, 1.855, 2.367], [7.844, 1.98, 2.294]]}}, "structure_relaxed_by_dft": {"cubic_cell_side_angstrom": 10.25, "positions_angstrom": {"Al": [[7.431, 7.657, 5.865], [2.711, 9.193, 9.529], [5.719, 3.333, 8.85], [4.03, 5.482, 5.399], [7.785, 1.644, 8.941], [9.229, 0.974, 1.703], [2.6, 2.111, 9.339], [1.595, 4.451, 6.897], [1.648, 0.124, 7.004], [5.362, 7.97, 0.652], [9.6, 5.533, 2.269], [7.137, 3.439, 1.477], [4.911, 0.83, 0.339], [3.711, 8.561, 5.177], [0.226, 7.406, 7.34], [4.084, 1.187, 5.007], [4.589, 5.224, 1.03], [6.547, 1.278, 3.243], [1.003, 7.173, 0.588], [7.858, 8.69, 2.8], [6.802, 2.879, 5.902], [9.019, 4.432, 5.375], [9.697, 2.31, 6.854], [4.036, 2.702, 2.097], [6.452, 6.527, 8.769]], "B": [[1.838, 4.679, 1.223], [9.537, 6.952, 4.735], [9.975, 2.339, 9.562], [2.368, 3.344, 4.417], [5.845, 9.342, 4.319], [3.692, 6.857, 2.975], [1.396, 7.43, 3.55], [4.787, 1.131, 7.657], [2.847, 6.939, 7.481], [3.453, 4.783, 8.766], [9.021, 9.741, 7.132], [6.042, 9.596, 8.723], [6.333, 5.186, 6.778], [9.192, 6.769, 9.747], [0.677, 3.032, 2.669]], "O": [[1.706, 8.696, 0.541], [2.661, 4.262, 5.429], [8.326, 7.657, 4.214], [5.676, 6.289, 0.12], [2.546, 8.199, 8.045], [4.605, 9.927, 4.158], [8.848, 0.768, 7.575], [0.123, 9.231, 7.068], [5.436, 3.885, 1.904], [8.189, 4.633, 2.003], [8.562, 2.612, 5.45], [9.104, 9.587, 2.104], [1.008, 6.73, 2.465], [9.552, 5.585, 4.111], [6.42, 6.632, 6.883], [5.848, 1.995, 4.684], [7.392, 4.632, 5.943], [3.961, 6.904, 1.657], [4.149, 1.71, 6.64], [1.562, 6.224, 7.113], [8.134, 6.466, 9.079], [5.77, 8.212, 5.044], [3.363, 1.828, 0.699], [0.621, 4.195, 1.806], [9.223, 6.794, 6.166], [9.171, 1.387, 10.232], [6.853, 2.834, 10.093], [2.79, 9.955, 5.714], [3.025, 4.259, 1.768], [6.326, 4.82, 8.187], [3.322, 2.451, 3.886], [4.56, 1.799, 8.912], [9.202, 2.892, 8.549], [0.577, 7.646, 4.597], [6.116, 8.292, 9.08], [7.001, 9.941, 3.894], [4.23, 5.914, 3.749], [4.299, 4.239, 9.717], [0.079, 7.255, 9.101], [1.13, 3.397, 3.924], [3.558, 7.051, 6.145], [2.801, 7.809, 3.648], [6.424, 8.345, 1.938], [0.995, 2.588, 9.821], [2.324, 0.451, 8.651], [2.611, 3.816, 8.211], [5.282, 10.075, 7.654], [9.489, 6.682, 0.868], [6.579, 0.321, 9.586], [4.293, 9.406, 0.144], [5.272, 1.288, 2.045], [1.039, 1.69, 6.603], [10.242, 4.088, 6.539], [7.951, 9.007, 6.826], [3.638, 6.044, 8.321], [1.803, 5.595, 0.253], [5.184, 4.518, 6.178], [6.609, 2.302, 7.582], [0.338, 1.829, 2.349], [7.822, 1.956, 2.306]]}}, "run_times": ["melt and quench on the learned potential PET-MAD-S 1.6 (with VASP's single points, to correct its pressure), 6 runs (100 atoms): 4,888 to 7,010 s each on 4 vCPUs (AMD EPYC, Intel Xeon).", "r²SCAN+rVV10 relaxation in VASP, 6 runs (100 atoms): 176 to 552 s each on 16 vCPUs (AMD EPYC, Intel Xeon).", "r²SCAN response to a field in VASP, 4 runs (100 atoms): 821 to 1,133 s each on 16 vCPUs (AMD EPYC).", "r²SCAN+rVV10 force constants in VASP, 4 runs (100 atoms): 474 to 586 s each on 16 vCPUs (AMD EPYC).", "r²SCAN+rVV10 elastic constants in VASP, 6 runs (100 atoms): 623 to 1,196 s each on 16 vCPUs (AMD EPYC, Intel Xeon).", "HSE06 levels in VASP, 4 runs (100 atoms): 113 to 219 s each on 16 vCPUs (AMD EPYC).", "r²SCAN optical spectrum in VASP, 4 runs (100 atoms): 287 to 473 s each on 16 vCPUs (AMD EPYC, Intel Xeon)."]}